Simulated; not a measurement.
{"material": "amorphous Lu₁O₁.₂₉N₀.₁₄ on monolayer MoS₂", "family": "amorphous insulators on monolayer channels", "design": {"channel": "MoS2", "host": "Lu", "guest": null, "share": 0.3, "nitrogen": 0.1}, "what": "one periodic stack of amorphous Lu₁O₁.₂₉N₀.₁₄ and monolayer MoS₂, with two interfaces", "formula": "Lu45Mo12H8N7O61S24", "method": "A stack is periodic, with one perfect trigonal prismatic sheet of 12 formula units between the two faces of a film of the insulator. The film was melted and quenched alone by the learned potential PET-MAD, with every mass set to 25 u, and four hydrogens on each face, which extra anions balance (two H₂O in an oxide). Restraints kept it within 21 Å, the anions apart, and each hydrogen on an anion near its face. That potential, with D3's dispersion, laid the sheet on the film and set the stack's height. Then r²SCAN+rVV10 relaxed its atoms for up to about eight steps at Γ, and r²SCAN at one other k-point lined up the sheet and the film's middle by the potentials at their atoms. The insulator's edges are medians over 6 cells of the glass alone, which PET-MAD quenched and r²SCAN relaxed. They are from PBE0 with 1/ε∞ of exact exchange, in one snapshot of PET-MAD's zero-point and 300 K vibrations. The sheet is cut from the 2H crystal, as r²SCAN+rVV10 relaxes that. Its edges are the free sheet's in HSE06, each moved as spin–orbit coupling moves r²SCAN's. The code is our DFT code, but for the crystal, the spin–orbit shifts and the glass's ε∞, which are VASP's.", "check_against_measurements": {"summary": "This method failed its check, against 20 barriers for holes by photoemission on MoS₂ and WS₂ of one or more layers. A change of insulator was 1.31 eV off (root mean square), where 0.5 was allowed and predicting no change gives 1.28. The values were 1.0 eV off, and the worst, one each of TiO₂ and ZnO, 2.5 eV. Three changes of channel on silica were 0.95 eV off, against 0.57. Six conduction edges by internal photoemission were from 0.4 eV too low to 1.4 eV too high. These figures are from before hydrogen was tethered to the anions in the melt. The channel's gap, which the barrier for electrons subtracts, is unchecked, as are the density, the permittivity and the bonds.", "properties": {}}, "caveats": ["The barriers rest on the dipoles of the film's faces, which the potential and the assumed amount of hydrogen set, and the standard errors leave that out. The potential feels no long-range field, and nothing keeps a film unpolarised. So a stack's barriers are for the film's middle, between faces whose own can differ by 2 eV. An insulator that is grown on a sheet may meet it quite differently, and its screening of the sheet's gap isn't included.", "A stack has a gap if r²SCAN gives it over 0.3 eV at its one k-point. The others are averaged in, and the mean is unsound if they are the majority.", "By our own rule, a cell is partly crystallised if its cations' strongest Bragg peak is over half a perfect crystal's. Glassy ones have 0.15 to 0.4 of it, and some lie between.", "The hybrid's gaps of these glasses can miss those of real films by about 2 eV either way. Silica's is 9.9 eV against a measured 8.9 (Afanas'ev and Stesmans, 2000).", "The quick quench leaves defects in some films, such as molecules of water, or silicon with under four anions."], "this_stack": {"electron_barrier_ev": null, "hole_barrier_ev": null, "r2scan_gap_at_one_k_point_ev": 0.112}, "mean_of_all_stacks": {"electron_barrier_ev": null, "hole_barrier_ev": null, "percent_with_a_gap": 25.0}, "partly_crystallised": false, "strongest_bragg_peak_of_the_cations": 0.462, "closest_pair_across_without_hydrogen": {"atoms": "S–O", "angstrom": 2.85}, "hydrogens_on_no_anion": 0, "oxygens_with_two_or_more_hydrogens": 0, "quench_ps": 14.7, "structure_from_learned_potential": {"lattice_angstrom": [[11.0, 0.0, 0.0], [-5.5, 9.526, 0.0], [0.0, 0.0, 23.229]], "sites_fractional": [["Mo", 0.191, 0.6673, 0.0627], ["S", 0.8621, 0.3373, 0.9975], ["S", 0.8581, 0.3347, 0.1301], ["Mo", 0.3556, 0.9999, 0.0622], ["S", 0.025, 0.6669, 0.9953], ["S", 0.0254, 0.6691, 0.1298], ["Mo", 0.1916, 0.167, 0.0612], ["S", 0.8581, 0.8339, 0.9939], ["S", 0.8552, 0.8321, 0.1275], ["Mo", 0.3567, 0.5011, 0.061], ["S", 0.0251, 0.1687, 0.9948], ["S", 0.0256, 0.1646, 0.1277], ["Mo", 0.5253, 0.8352, 0.0615], ["S", 0.1902, 0.5017, 0.9952], ["S", 0.1945, 0.5029, 0.1297], ["Mo", 0.5241, 0.3349, 0.0618], ["S", 0.1906, 0.9998, 0.9947], ["S", 0.1911, 0.0022, 0.1289], ["Mo", 0.6907, 0.6663, 0.0608], ["S", 0.3568, 0.3348, 0.9944], ["S", 0.3574, 0.3354, 0.1283], ["Mo", 0.8577, 0.0001, 0.0611], ["S", 0.5241, 0.6678, 0.994], ["S", 0.5236, 0.6673, 0.1267], ["Mo", 0.693, 0.1677, 0.0627], ["S", 0.3568, 0.8339, 0.9952], ["S", 0.3592, 0.8354, 0.1292], ["Mo", 0.8608, 0.5024, 0.063], ["S", 0.5251, 0.1669, 0.9964], ["S", 0.5235, 0.1677, 0.1288], ["Mo", 0.025, 0.8339, 0.0617], ["S", 0.6945, 0.5002, 0.9956], ["S", 0.692, 0.5001, 0.1284], ["Mo", 0.0271, 0.3353, 0.0631], ["S", 0.6922, 0.0015, 0.9947], ["S", 0.6922, 0.0002, 0.1291], ["O", 0.7608, 0.1943, 0.6724], ["O", 0.4646, 0.2318, 0.692], ["N", 0.9444, 0.8169, 0.493], ["O", 0.0463, 0.2823, 0.3596], ["Lu", 0.4194, 0.3253, 0.3816], ["Lu", 0.7429, 0.6522, 0.6525], ["Lu", 0.6283, 0.1068, 0.3328], ["O", 0.697, 0.8494, 0.3745], ["O", 0.6182, 0.2362, 0.7897], ["O", 0.2193, 0.5629, 0.3077], ["O", 0.8267, 0.8593, 0.6138], ["Lu", 0.4829, 0.1831, 0.4952], ["Lu", 0.1629, 0.5493, 0.5518], ["O", 0.703, 0.0031, 0.7579], ["O", 0.1624, 0.3796, 0.8507], ["O", 0.5154, 0.1064, 0.5768], ["Lu", 0.1014, 0.8511, 0.5622], ["Lu", 0.4569, 0.5183, 0.5272], ["Lu", 0.7744, 0.8852, 0.8109], ["O", 0.2959, 0.3963, 0.5993], ["O", 0.3339, 0.1491, 0.8637], ["N", 0.4365, 0.5566, 0.386], ["N", 0.1839, 0.0658, 0.6062], ["O", 0.1261, 0.8493, 0.3868], ["O", 0.9101, 0.0993, 0.8397], ["Lu", 0.5921, 0.5625, 0.7861], ["O", 0.1259, 0.9721, 0.7517], ["O", 0.7768, 0.0539, 0.2983], ["O", 0.4499, 0.896, 0.3466], ["Lu", 0.3433, 0.0921, 0.7752], ["N", 0.4937, 0.1674, 0.3988], ["O", 0.8146, 0.7186, 0.3192], ["Lu", 0.4975, 0.7768, 0.4196], ["O", 0.6277, 0.4599, 0.3566], ["O", 0.9954, 0.7592, 0.655], ["Lu", 0.7978, 0.1975, 0.7992], ["O", 0.6132, 0.7237, 0.4808], ["Lu", 0.7184, 0.8438, 0.2788], ["O", 0.1847, 0.8336, 0.2562], ["O", 0.1643, 0.4081, 0.4862], ["Lu", 0.8705, 0.0623, 0.3839], ["O", 0.5209, 0.5521, 0.6897], ["O", 0.9636, 0.5924, 0.2747], ["O", 0.9763, 0.4613, 0.4038], ["O", 0.8057, 0.5654, 0.4416], ["O", 0.7534, 0.5499, 0.7335], ["N", 0.7289, 0.3136, 0.4996], ["Lu", 0.9787, 0.4085, 0.3072], ["O", 0.5261, 0.8361, 0.6618], ["Lu", 0.7462, 0.982, 0.6637], ["Lu", 0.4025, 0.5284, 0.2903], ["O", 0.4251, 0.3371, 0.4795], ["Lu", 0.6936, 0.6567, 0.4023], ["O", 0.504, 0.7526, 0.2576], ["Lu", 0.5517, 0.2223, 0.8742], ["N", 0.3156, 0.3072, 0.3013], ["Lu", 0.1016, 0.1892, 0.2889], ["Lu", 0.3473, 0.3412, 0.6876], ["O", 0.3918, 0.3484, 0.7796], ["O", 0.557, 0.7336, 0.8049], ["Lu", 0.9307, 0.2848, 0.4737], ["Lu", 0.021, 0.9709, 0.674], ["Lu", 0.0377, 0.8525, 0.3056], ["O", 0.2546, 0.6929, 0.4326], ["O", 0.7529, 0.3282, 0.3071], ["O", 0.0359, 0.0237, 0.3558], ["Lu", 0.3703, 0.613, 0.6581], ["Lu", 0.1747, 0.7394, 0.691], ["Lu", 0.4813, 0.8634, 0.7604], ["O", 0.1957, 0.3964, 0.7133], ["O", 0.08, 0.6607, 0.7736], ["O", 0.2759, 0.8403, 0.6011], ["Lu", 0.3273, 0.7718, 0.2769], ["O", 0.4893, 0.9316, 0.4751], ["Lu", 0.0835, 0.9941, 0.4452], ["Lu", 0.94, 0.7336, 0.7691], ["O", 0.9751, 0.3232, 0.5689], ["Lu", 0.3423, 0.9361, 0.4151], ["Lu", 0.7985, 0.8865, 0.5258], ["O", 0.935, 0.3721, 0.7509], ["O", 0.144, 0.5589, 0.6418], ["O", 0.766, 0.1732, 0.4041], ["N", 0.9592, 0.0942, 0.4798], ["O", 0.8241, 0.8423, 0.7258], ["O", 0.7097, 0.011, 0.5716], ["Lu", 0.3164, 0.33, 0.864], ["Lu", 0.111, 0.2085, 0.5668], ["Lu", 0.7974, 0.5245, 0.5354], ["O", 0.9877, 0.1421, 0.6492], ["O", 0.9672, 0.967, 0.2466], ["Lu", 0.0031, 0.3402, 0.6681], ["Lu", 0.1466, 0.4982, 0.784], ["Lu", 0.2096, 0.4901, 0.4003], ["O", 0.0297, 0.6265, 0.5283], ["O", 0.3876, 0.6609, 0.5621], ["Lu", 0.7294, 0.3593, 0.4063], ["O", 0.0341, 0.3144, 0.2398], ["Lu", 0.3634, 0.0534, 0.638], ["Lu", 0.7393, 0.5138, 0.2789], ["Lu", 0.6938, 0.3405, 0.7063], ["O", 0.4401, 0.9827, 0.8335], ["O", 0.3113, 0.6714, 0.736], ["O", 0.3553, 0.9437, 0.7162], ["O", 0.7972, 0.7111, 0.8322], ["O", 0.5554, 0.4373, 0.8723], ["O", 0.6444, 0.5703, 0.5699], ["Lu", 0.4826, 0.8873, 0.5644], ["Lu", 0.7393, 0.2257, 0.5828], ["O", 0.7715, 0.4308, 0.6214], ["O", 0.6047, 0.5822, 0.2425], ["Lu", 0.0317, 0.6657, 0.4381], ["O", 0.2578, 0.9969, 0.4892], ["O", 0.7398, 0.2121, 0.8862], ["H", 0.9867, 0.2875, 0.2034], ["H", 0.9765, 0.9577, 0.2058], ["H", 0.0497, 0.6709, 0.2562], ["H", 0.5847, 0.5895, 0.2026], ["H", 0.3738, 0.9237, 0.8623], ["H", 0.7807, 0.1868, 0.9171], ["H", 0.9999, 0.1766, 0.8524], ["H", 0.6174, 0.5053, 0.9001]]}, "structure_after_r2scan": {"lattice_angstrom": [[11.0, 0.0, 0.0], [-5.5, 9.526, 0.0], [0.0, 0.0, 23.229]], "sites_fractional": [["Mo", 0.2154, 0.6618, 0.0604], ["S", 0.8869, 0.3309, 0.9941], ["S", 0.8815, 0.3293, 0.1269], ["Mo", 0.3788, 0.994, 0.0606], ["S", 0.0499, 0.662, 0.9923], ["S", 0.0488, 0.6627, 0.1271], ["Mo", 0.2149, 0.1605, 0.0593], ["S", 0.8826, 0.8286, 0.991], ["S", 0.8789, 0.8252, 0.1245], ["Mo", 0.3811, 0.496, 0.0593], ["S", 0.0497, 0.1634, 0.992], ["S", 0.0488, 0.1599, 0.1261], ["Mo", 0.5483, 0.8303, 0.0587], ["S", 0.2143, 0.4958, 0.9927], ["S", 0.2169, 0.496, 0.1281], ["Mo", 0.548, 0.3292, 0.0597], ["S", 0.2146, 0.9941, 0.9921], ["S", 0.2129, 0.9944, 0.1277], ["Mo", 0.7143, 0.6606, 0.0574], ["S", 0.3799, 0.3288, 0.9926], ["S", 0.3809, 0.3285, 0.1267], ["Mo", 0.8817, 0.9948, 0.0584], ["S", 0.547, 0.6625, 0.9908], ["S", 0.5497, 0.6646, 0.1238], ["Mo", 0.7164, 0.1624, 0.0598], ["S", 0.3797, 0.8288, 0.9926], ["S", 0.3823, 0.8288, 0.1277], ["Mo", 0.8835, 0.4961, 0.0597], ["S", 0.5461, 0.1599, 0.9942], ["S", 0.5484, 0.1624, 0.1271], ["Mo", 0.049, 0.8285, 0.0592], ["S", 0.7168, 0.4933, 0.992], ["S", 0.7162, 0.496, 0.1263], ["Mo", 0.0506, 0.3296, 0.0607], ["S", 0.7156, 0.9962, 0.9918], ["S", 0.7159, 0.9948, 0.1266], ["O", 0.7565, 0.2025, 0.6753], ["O", 0.4538, 0.2315, 0.6962], ["N", 0.9379, 0.8179, 0.4962], ["O", 0.0389, 0.2829, 0.3596], ["Lu", 0.4121, 0.3225, 0.3835], ["Lu", 0.7405, 0.6526, 0.653], ["Lu", 0.6214, 0.113, 0.3336], ["O", 0.6875, 0.8528, 0.3735], ["O", 0.6179, 0.2445, 0.791], ["O", 0.2108, 0.5605, 0.3044], ["O", 0.8221, 0.863, 0.6168], ["Lu", 0.4793, 0.1838, 0.4956], ["Lu", 0.1559, 0.5497, 0.554], ["O", 0.6991, 0.0062, 0.759], ["O", 0.1654, 0.3928, 0.8574], ["O", 0.5102, 0.1108, 0.5782], ["Lu", 0.0971, 0.855, 0.5634], ["Lu", 0.452, 0.5226, 0.5278], ["Lu", 0.7657, 0.8851, 0.8124], ["O", 0.2888, 0.3989, 0.5998], ["O", 0.3321, 0.1574, 0.8678], ["N", 0.4299, 0.5585, 0.3848], ["N", 0.1783, 0.0691, 0.6094], ["O", 0.1152, 0.848, 0.3854], ["O", 0.8906, 0.0969, 0.8488], ["Lu", 0.5821, 0.565, 0.783], ["O", 0.112, 0.9716, 0.758], ["O", 0.774, 0.0639, 0.2974], ["O", 0.4451, 0.8985, 0.3452], ["Lu", 0.3299, 0.0928, 0.7775], ["N", 0.4891, 0.1694, 0.3982], ["O", 0.7989, 0.7183, 0.3143], ["Lu", 0.4879, 0.7791, 0.42], ["O", 0.6178, 0.4596, 0.3565], ["O", 0.99, 0.7617, 0.6573], ["Lu", 0.7912, 0.2007, 0.8002], ["O", 0.6055, 0.7263, 0.4796], ["Lu", 0.7145, 0.8557, 0.2808], ["O", 0.1792, 0.831, 0.2533], ["O", 0.1577, 0.4128, 0.4863], ["Lu", 0.8622, 0.0645, 0.3871], ["O", 0.5144, 0.5514, 0.6895], ["O", 0.9535, 0.5937, 0.272], ["O", 0.9693, 0.4643, 0.401], ["O", 0.8012, 0.5726, 0.4404], ["O", 0.748, 0.5524, 0.7357], ["N", 0.7254, 0.3195, 0.5002], ["Lu", 0.9711, 0.4083, 0.3064], ["O", 0.5192, 0.8421, 0.6638], ["Lu", 0.7408, 0.986, 0.6651], ["Lu", 0.393, 0.5231, 0.2903], ["O", 0.4272, 0.3434, 0.4801], ["Lu", 0.6824, 0.6576, 0.4011], ["O", 0.5014, 0.7475, 0.2528], ["Lu", 0.5519, 0.2335, 0.8741], ["N", 0.3041, 0.3022, 0.303], ["Lu", 0.0889, 0.1843, 0.2908], ["Lu", 0.3363, 0.34, 0.6865], ["O", 0.3848, 0.3524, 0.7806], ["O", 0.5489, 0.7362, 0.8057], ["Lu", 0.9249, 0.2871, 0.4756], ["Lu", 0.0146, 0.9715, 0.6771], ["Lu", 0.0259, 0.8459, 0.3039], ["O", 0.2483, 0.6954, 0.4291], ["O", 0.7459, 0.3303, 0.3051], ["O", 0.0173, 0.0148, 0.3544], ["Lu", 0.3682, 0.6184, 0.6596], ["Lu", 0.1664, 0.7398, 0.6921], ["Lu", 0.4754, 0.8689, 0.7604], ["O", 0.1927, 0.3997, 0.7166], ["O", 0.074, 0.6624, 0.7763], ["O", 0.2702, 0.8431, 0.6033], ["Lu", 0.3247, 0.7715, 0.2765], ["O", 0.4764, 0.9325, 0.4755], ["Lu", 0.0716, 0.9904, 0.4451], ["Lu", 0.9329, 0.7344, 0.7737], ["O", 0.9696, 0.3248, 0.571], ["Lu", 0.3332, 0.9396, 0.4139], ["Lu", 0.7893, 0.8842, 0.528], ["O", 0.9373, 0.3734, 0.7554], ["O", 0.1387, 0.5592, 0.6441], ["O", 0.7605, 0.1788, 0.4044], ["N", 0.9499, 0.0944, 0.4803], ["O", 0.8145, 0.8385, 0.7286], ["O", 0.704, 0.0155, 0.5731], ["Lu", 0.3202, 0.3422, 0.8648], ["Lu", 0.1027, 0.2074, 0.569], ["Lu", 0.7919, 0.5315, 0.5347], ["O", 0.9817, 0.1436, 0.6519], ["O", 0.957, 0.9659, 0.2444], ["Lu", 0.0001, 0.3426, 0.6714], ["Lu", 0.1457, 0.504, 0.7873], ["Lu", 0.2022, 0.4895, 0.4001], ["O", 0.0252, 0.6293, 0.5292], ["O", 0.3819, 0.6648, 0.5635], ["Lu", 0.7267, 0.366, 0.4069], ["O", 0.0248, 0.3095, 0.2372], ["Lu", 0.3576, 0.0561, 0.6399], ["Lu", 0.7267, 0.5112, 0.2785], ["Lu", 0.6822, 0.3429, 0.7064], ["O", 0.4379, 0.992, 0.835], ["O", 0.3067, 0.6748, 0.7377], ["O", 0.3433, 0.9453, 0.7193], ["O", 0.7854, 0.7086, 0.8368], ["O", 0.5586, 0.4479, 0.8729], ["O", 0.6416, 0.5833, 0.5693], ["Lu", 0.4764, 0.8912, 0.5653], ["Lu", 0.7349, 0.2317, 0.5845], ["O", 0.7588, 0.4394, 0.6222], ["O", 0.5714, 0.5388, 0.2362], ["Lu", 0.0284, 0.6663, 0.4384], ["O", 0.2488, 0.9993, 0.4888], ["O", 0.7364, 0.2205, 0.8893], ["H", 0.9471, 0.2509, 0.2124], ["H", 0.9701, 0.958, 0.2039], ["H", 0.0425, 0.6689, 0.2539], ["H", 0.5762, 0.597, 0.2042], ["H", 0.3703, 0.9311, 0.8632], ["H", 0.7719, 0.1717, 0.9118], ["H", 0.9829, 0.1691, 0.8615], ["H", 0.6416, 0.5336, 0.8859]]}, "definitions": "The barrier for holes is the channel's valence edge less the insulator's, and that for electrons is the insulator's conduction edge less the channel's. By our own rule, the glass's valence edge passes over one filled level for every 20 anions, which in oxides usually puts it 0.2 to 0.7 eV under the highest, and with nitrogen can put it further. Its conduction edge passes over up to as many empty levels that are spread over fewer than ten atoms.", "notes_on_the_results": {"why_null": "Most of this design's stacks have no gap, so charge can cross their interfaces and pin the line-up. The mean barriers are left null, as are those of each stack with no gap."}, "run_times": ["r²SCAN and HSE06 on the channel in our DFT code, 2 runs (3 to 12 atoms): 8 to 30 s each on 16 vCPUs (AMD EPYC, Intel Xeon).", "melt, quench and vibrations of the glass with PET-MAD, 6 runs (102 atoms): 1,807 to 3,813 s each on 4 vCPUs (AMD EPYC).", "r²SCAN relaxation of the glass in our DFT code, 6 runs (102 atoms): 217 to 695 s each on 16 vCPUs (AMD EPYC).", "levels of the glass in our DFT code, once with HSE06 and twice with dielectric-dependent PBE0, 6 runs (102 atoms): 584 to 1,230 s each on 16 vCPUs (AMD EPYC, Intel Xeon).", "melt and quench of the film with PET-MAD, 16 runs (121 atoms): 1,687 to 3,472 s each on 4 vCPUs (AMD EPYC).", "relaxation of the sheet on the film with PET-MAD and D3, 16 runs (157 atoms): 213 to 610 s each on 4 vCPUs (AMD EPYC, Intel Xeon).", "r²SCAN+rVV10 relaxation of the stack in our DFT code, 16 runs (157 atoms): 114 to 270 s each on 16 vCPUs (AMD EPYC, Intel Xeon)."]}